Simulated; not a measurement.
{"formula": "Ba2Cu(BO3)2", "space_group": "C2/m", "property": "altermagnetism and spin splitting", "method": {"name": "r²SCAN+U (U = 3 eV on Cu)", "program": "dft", "known_error": "Its classing of a given order agreed with a second analysis for all 137 antiferromagnets in our tests, so it is as sure as the calculated order and structure."}, "notes": ["The remaining notes are on the crystal's structure and ground state.", "In our tests on ten oxides and oxychlorides of divalent Cu, the gap in r²SCAN with a U missed measured ones by 0.4 eV on average, and was from 1.0 too narrow to 0.4 too wide.", "r²SCAN+U can choose the wrong magnetic order, or give one to a crystal that really has none."], "caution": "The crystal's structure or ground state is in some doubt; see the notes after the results.", "structure": {"cell": {"a": 10.635, "b": 5.054, "c": 6.175, "beta": 115.51}, "sites": [["Ba", "4i", 0.1949, 0, 0.6949], ["Cu", "2a", 0, 0, 0], ["B", "4i", 0.4796, 0, 0.2232], ["O", "4i", 0.3419, 0, 0.1706], ["O", "8j", 0.0543, 0.2646, 0.2551]], "relaxed_in": "r²SCAN+U (U = 3 eV on Cu)", "starting_structure": "a calculated one from the Alexandria database"}, "values": {"is_altermagnet": false, "largest_spin_moment_within_a_sphere_μB": 0.67}, "ground_state": {"method": "r²SCAN+U", "program": "dft", "energy_above_hull_meV_per_atom": 7, "magnetic_order": "antiferromagnetic"}, "notes_on_the_results": {"notes": ["In the calculated order, spins are opposed in all of the Cu–Cu pairs at 5.05 Å and in half at 5.89 Å. The real crystal's pattern can be another.", "It isn't an altermagnet, since a translation takes one spin's atoms to the other's, which makes the two spins' bands the same at every k-point. None of the orders that were searched is one.", "The remaining notes are on the crystal's structure and ground state.", "The crystal lies 7 meV per atom above another structure of this formula, one from the Materials Project in space group Pnma."]}}